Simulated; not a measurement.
{"formula": "TiNb2O7", "space_group": "Cm", "property": "dielectric response", "method": {"name": "r²SCAN perturbation theory, at 0 K", "program": "dft", "known_error": "In our tests against measurements, in r²SCAN, electronic permittivities over 5, in transition metals' compounds, were typically 16% too high (12 crystals)."}, "notes": ["The indices and the reflectance, at normal incidence, hold well below the gap and above the vibrations, and the polarisability is by Clausius and Mossotti's relation. A single permittivity is a mean over directions, and the single index and the reflectance follow from the mean electronic permittivity. The principal indices are listed lowest first, and the birefringence is their spread.", "Tensors have x along a and y in the plane of a and b, and a Born tensor is that of the atom at its site's listed position, with a row for each direction of the field. An element's sites are numbered in the structure's order.", "The listed frequencies are harmonic, at Γ and transverse, with each degenerate set given once, and a negative one is imaginary. Stability away from Γ wasn't calculated.", "The remaining notes are on the crystal's structure and ground state.", "The gap in r²SCAN is typically 20 to 30% too narrow, by our tests."], "caution": "Some of these results are doubtful; see the notes after them.", "values": {"static_permittivity": null, "electronic_permittivity": 5.14, "ionic_permittivity": null, "refractive_index": 2.27, "principal_refractive_indices": [2.227, 2.236, 2.338], "birefringence": 0.112, "reflectance_below_the_gap": 0.15, "electronic_polarisability_Å3_per_formula_unit": 18.6, "static_permittivity_tensor": null, "electronic_permittivity_tensor": [[4.99, 0, 0.02], [0, 5.47, 0], [0.02, 0, 4.97]], "born_charges_e": [{"site": "Ti1", "mean": 7.91, "tensor": [[7.04, 0, 0.85], [0, 10.64, 0], [-0.55, 0, 6.05]]}, {"site": "Ti2", "mean": 5.61, "tensor": [[4.84, 0, 0.73], [0, 6.01, 0], [1.03, 0, 5.97]]}, {"site": "Ti3", "mean": 5.42, "tensor": [[5.83, 0, -0.28], [0, 4.72, 0], [-0.56, 0, 5.7]]}, {"site": "Nb1", "mean": 6.48, "tensor": [[7.4, 0, 0.15], [0, 6.77, 0], [-0.07, 0, 5.28]]}, {"site": "Nb2", "mean": 7.24, "tensor": [[6.28, 0, -0.48], [0, 7.03, 0], [0.47, 0, 8.41]]}, {"site": "Nb3", "mean": 6.51, "tensor": [[6.83, 0, -0.42], [0, 6.26, 0], [-0.63, 0, 6.44]]}, {"site": "Nb4", "mean": 7.34, "tensor": [[6.38, 0, -0.39], [0, 7.33, 0], [0.27, 0, 8.3]]}, {"site": "Nb5", "mean": 6.94, "tensor": [[7.63, 0, -0.21], [0, 7.46, 0], [-0.36, 0, 5.72]]}, {"site": "Nb6", "mean": 6.97, "tensor": [[6.16, 0, 0.47], [0, 7.6, 0], [0.84, 0, 7.15]]}, {"site": "O1", "mean": -2.83, "tensor": [[-5.2, 0, -0.36], [0, -1.1, 0], [-0.77, 0, -2.18]]}, {"site": "O2", "mean": -2.18, "tensor": [[-1.1, 0, -0.62], [0, -0.88, 0], [-0.18, 0, -4.57]]}, {"site": "O3", "mean": -2.62, "tensor": [[-5.67, 0, -0.01], [0, -0.96, 0], [0.03, 0, -1.22]]}, {"site": "O4", "mean": -2.81, "tensor": [[-0.88, 0, 0.32], [0, -1.15, 0], [-0.02, 0, -6.42]]}, {"site": "O5", "mean": -2.9, "tensor": [[-2.02, 0, -0.04], [0, -4.84, 0], [0.01, 0, -1.84]]}, {"site": "O6", "mean": -2.75, "tensor": [[-6.25, 0, -0.05], [0, -1.11, 0], [0.58, 0, -0.89]]}, {"site": "O7", "mean": -2.75, "tensor": [[-1.06, 0, 0.21], [0, -1.05, 0], [-0.02, 0, -6.14]]}, {"site": "O8", "mean": -3.14, "tensor": [[-2.21, 0, -0.02], [0, -5.77, 0], [-0.12, 0, -1.45]]}, {"site": "O9", "mean": -3.15, "tensor": [[-1.48, 0, -0.02], [0, -5.87, 0], [-0.08, 0, -2.1]]}, {"site": "O10", "mean": -3.1, "tensor": [[-2.16, 0, 0.03], [0, -5.98, 0], [-0.06, 0, -1.17]]}, {"site": "O11", "mean": -3.88, "tensor": [[-1.46, 0, -0.17], [0, -8.77, 0], [0.11, 0, -1.41]]}, {"site": "O12", "mean": -3.04, "tensor": [[-2.81, 0, -0.01], [0, -5.09, 0], [0.05, 0, -1.22]]}, {"site": "O13", "mean": -3.03, "tensor": [[-1.39, 0, 0.1], [0, -5.3, 0], [-0.04, 0, -2.39]]}, {"site": "O14", "mean": -3.11, "tensor": [[-2.38, 0, 0.03], [0, -5.5, 0], [-0.11, 0, -1.44]]}, {"site": "O15", "mean": -2.65, "tensor": [[-0.97, 0, 0.05], [0, -1.05, 0], [-0.02, 0, -5.93]]}, {"site": "O16", "mean": -2.76, "tensor": [[-6.17, 0, 0.18], [0, -1.18, 0], [0.71, 0, -0.93]]}, {"site": "O17", "mean": -2.87, "tensor": [[-2.56, 0, -0.02], [0, -3.98, 0], [-0.04, 0, -2.07]]}, {"site": "O18", "mean": -2.92, "tensor": [[-0.86, 0, 0.28], [0, -1.21, 0], [0.02, 0, -6.69]]}, {"site": "O19", "mean": -2.61, "tensor": [[-5.6, 0, 0.21], [0, -0.96, 0], [0.25, 0, -1.27]]}, {"site": "O20", "mean": -2.3, "tensor": [[-1.08, 0, -0.42], [0, -0.91, 0], [-0.08, 0, -4.9]]}, {"site": "O21", "mean": -3.02, "tensor": [[-5.1, 0, -0.11], [0, -1.18, 0], [-0.65, 0, -2.78]]}], "infrared_active_frequencies_cm-1": [-396, 61, 74, 86, 86, 95, 97, 108, 113, 126, 130, 131, 141, 150, 160, 160, 178, 186, 192, 198, 217, 220, 221, 224, 226, 231, 237, 241, 242, 252, 256, 257, 257, 259, 260, 261, 267, 269, 270, 275, 278, 284, 287, 288, 296, 300, 300, 305, 311, 320, 328, 333, 350, 352, 353, 373, 383, 409, 424, 424, 440, 458, 458, 462, 476, 485, 501, 505, 508, 518, 549, 556, 617, 636, 642, 666, 675, 707, 749, 790, 813, 839, 885, 924, 967, 1003, 1038], "permittivity_that_each_adds": null, "other_optical_frequencies_cm-1": [], "highest_polar_longitudinal_frequency_cm-1": 1038}, "measured": ["Measured on TiNb2O7 (monoclinic Wadsley-Roth, C2/m): highest zone-centre phonon 998.1 cm⁻¹ (powder, nanostructure, Raman spectroscopy).", "Measured on TiNb2O7 (alloy, C2/m): refractive index 2.37 (at 589 nm, spectroscopic ellipsometry)."], "structure": {"cell": {"a": 20.539, "b": 3.77, "c": 12.015, "beta": 120.13}, "sites": [["Ti", "2a", 0, 0, 0], ["Ti", "2a", 0.0789, 0, 0.6451], ["Ti", "2a", 0.2908, 0, 0.3643], ["Nb", "2a", 0.11, 0, 0.3649], ["Nb", "2a", 0.1818, 0, 0.0055], ["Nb", "2a", 0.7069, 0, 0.6413], ["Nb", "2a", 0.8213, 0, 0.0083], ["Nb", "2a", 0.892, 0, 0.6343], ["Nb", "2a", 0.9248, 0, 0.3746], ["O", "2a", 0.0259, 0, 0.4222], ["O", "2a", 0.048, 0, 0.1972], ["O", "2a", 0.0995, 0, 0.0188], ["O", "2a", 0.1261, 0, 0.815], ["O", "2a", 0.1736, 0, 0.6023], ["O", "2a", 0.2067, 0, 0.3805], ["O", "2a", 0.2504, 0, 0.1974], ["O", "2a", 0.2936, 0, 1.003], ["O", "2a", 0.3708, 0, 0.5817], ["O", "2a", 0.4037, 0, 0.3845], ["O", "2a", 0.4991, 0, -0.0004], ["O", "2a", 0.598, 0, 0.6291], ["O", "2a", 0.6261, 0, 0.4234], ["O", "2a", 0.7103, 0, 0.0074], ["O", "2a", 0.7526, 0, 0.8136], ["O", "2a", 0.7898, 0, 0.6196], ["O", "2a", 0.8264, 0, 0.4044], ["O", "2a", 0.8776, 0, 0.1976], ["O", "2a", 0.9014, 0, 0.9899], ["O", "2a", 0.9494, 0, 0.8037], ["O", "2a", 0.9754, 0, 0.5872]], "relaxed_in": "r²SCAN", "starting_structure": "a calculated one from the Materials Project"}, "ground_state": {"method": "r²SCAN", "program": "dft", "energy_above_hull_meV_per_atom": 24, "magnetic_order": "none"}, "notes_on_the_results": {"notes": ["The static permittivity is too unsure to count as a result. A vibration at Γ is imaginary, at 396i cm⁻¹, so in r²SCAN the crystal would distort, unless zero-point motion or heat holds it. The ions' response holds only at a minimum. Moving the atoms along the vibration at 396i cm⁻¹ would lower the space group to P1. From the electrons and the real vibrations alone, the static permittivity would be 29.8 along b, and from 25.6 to 36.0 in the plane of a and c, with a mean of 30.5. That leaves out a polar vibration that came out imaginary or at zero, so a real crystal's value may be far higher for a field along that vibration's dipole.", "The lowest optical vibration's kinetic energy is 53% Ti and 47% O, and the highest one's 91% O.", "By site, the lowest vibration's kinetic energy is 53% Ti1 and 41% O11.", "The remaining notes are on the crystal's structure and ground state.", "Another structure of this formula, one from the Materials Project in space group P1, lies 19 meV per atom below the crystal."]}, "run_times": {"this_property": ["r²SCAN DFPT Γ-point phonons, permittivity and Born charges with their ground state (30 atoms, 48 k-points, further k-points of its own for the field's response): 3.2 min on 16 vCPUs (AMD EPYC)."]}}